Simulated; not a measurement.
{"property": "XPS core-level shifts at a defect", "host": "crystalline InGaZnO₄, with Ga and Zn ordered in rows", "formula": "InGaZnO4", "space_group": "P2/m", "defect": "Ga on a site of Zn next to Li on a site of Zn", "symbol": "Ga_Zn–Li_Zn(0)", "charge": 0, "series": ["Core-level shifts of Li in crystalline InGaZnO₄, with Ga and Zn ordered in rows", "Core-level shifts of the host's atoms around a guest on a site of Zn next to Ga on a site of Zn in crystalline InGaZnO₄, with Ga and Zn ordered in rows"], "method": "Every value is calculated by DFT, and not measured, in the plane-wave PAW program VASP 6.6.1. The cell has 168 sites, on a lattice from r²SCAN in our DFT code, with one mean-value k-point, a cutoff of 410 eV, a finer grid for the density than usual and the PAW files Ga_d_GW, In_d, Li_GW, O and Zn. The start is the lowest state of this charge in an earlier search of many sites, shapes and spins, in r²SCAN and HSE06. Its relaxation is in the meta-GGA r²SCAN, as a closed shell. That state's bonds, charges and core levels are used to choose at most three atoms, within 5.5 Å of the defect. On that structure, r²SCAN, the screened hybrid HSE06 and the GGA PBEsol give each one's binding energy as the difference of two total energies (ΔSCF), without and with a whole core hole. Its electron leaves the cell, the valence electrons relax, and the atoms and the other core electrons are held. The hole has no spin, and there is no spin–orbit coupling. Such an energy holds a constant of the PAW file, so only its shift is given, from a reference in the same supercell. Our own code aligns each cell with the perfect one by its far atoms' core levels, and takes out the potential of a charged defect's images, as Kumagai and Oba's point charges (Phys. Rev. B 89, 195205) in the crystal's calculated static permittivity. Bader charges are from critic2, with the smooth valence density summed in the whole density's basins, so they can differ from all-electron ones. The warm-ups start from neutral atoms' density, which in a charged cell draws a harmless warning from VASP's mixer (BRMIX).", "definitions": "A positive shift is to a higher binding energy. It's that between two peaks of one sample, with one Fermi level, in the limit of few defects. A defect that moves the Fermi level also moves all the peaks together, which isn't counted. A charged defect's own potential is counted, with no screening by free carriers or by a nearby defect of the other sign. The initial-state part is from the Kohn–Sham core level in the ground state, and the screening part is the rest, which is negative where the electrons screen the hole better than at the reference. The final state is the one that an SCF with a closed shell reached, and there are no satellites, widths or intensities. Few atoms lie beside a dilute defect, so a shift doesn't show that its peak could be seen. A small v is a vacancy.", "lab_check": "This method missed its lab check, whose mark was a mean miss of 25%. On 36 shifts of a host's atom with one or two known bonds changed, r²SCAN's mean miss was 0.63 eV, or 56% of the measured shifts' mean size (59% in HSE06 and 52% in PBEsol). Of the 34 that were measured at 0.3 eV or more, it gave 33 the right sign and 1 almost no shift, but it gave the smaller shift of Si–H in silicon the wrong sign. All are lines of O, C, Si, Ge or As, so no metal's line was checked, and none was measured at a lone defect in a bulk crystal. They are of the same bond at a surface, at an interface or in a film, where its strain, screening and charge differ. Our shift was too large in 13 of the 14 where our defect was charged (mostly O–H), and too small in 15 of the 22 where it was neutral. On 6 shifts between two forms of a guest, mostly in heavily doped or implanted samples, r²SCAN's mean miss was 2.55 eV (89%), with every sign right. Most of that miss is from two shifts in SiO₂ between forms of opposite charge, which it made about 2.5 times too large.", "known_error": "In our tests in r²SCAN, a cell about twice as large moved 35 shifts at 16 charged defects by a mean 0.02 eV (1.5% of their mean size) and at most 0.08, and 12 shifts at 6 neutral ones by a mean 0.04 eV (6%) and at most 0.15, at a deep defect in silicon. A cutoff of 600 eV with harder PAW files for the light elements moved 20 shifts by a mean 0.01 eV (0.7%). Like atoms' core levels in the perfect cells differ by up to 0.04 eV, and mostly by under 0.01, so a shift of under 0.1 eV means little. Searching 61 defects again, with three times the random moves, found a lower state at 7 of their 183 stable charges (4%).", "lines": [{"line": "Li 1s", "atom": "Li2", "which": "the defect's own Li", "neighbours_in_r²SCAN": "5 O at 1.93 to 2.46 Å", "Bader_charge_in_r²SCAN_e": 0.86, "against": "the line of Li_Zn(-1) in the same crystal", "shift_eV": {"r²SCAN": 0.41, "HSE06": 0.42, "PBEsol": 0.39}, "agreement_between_methods": "The three methods agree on the sign. They span 0.03 eV, or 7% of their mean size.", "parts_in_r²SCAN_eV": {"initial_state": 0.41, "screening": 0.0}, "alignment_and_images_included_in_r²SCAN_eV": 0.32, "reference_sites_in_r²SCAN": [{"neighbours": "5 O at 1.95 to 2.45 Å", "Bader_charge_e": 0.86}]}, {"line": "Ga 2p", "atom": "Ga1", "which": "part of the defect itself, on no site of Ga's own or sharing one", "neighbours_in_r²SCAN": "5 O at 1.88 to 2.13 Å", "Bader_charge_in_r²SCAN_e": 1.94, "against": "the line of Ga in the perfect crystal", "shift_eV": {"r²SCAN": 0.2, "HSE06": 0.21, "PBEsol": 0.18}, "agreement_between_methods": "The three methods agree on the sign. They span 0.03 eV, or 15% of their mean size.", "parts_in_r²SCAN_eV": {"initial_state": 0.18, "screening": 0.02}, "alignment_and_images_included_in_r²SCAN_eV": -0.01, "reference_sites_in_r²SCAN": [{"neighbours": "5 O at 1.88 to 2.15 Å", "Bader_charge_e": 1.93}]}, {"line": "O 1s", "atom": "O8", "which": "the O whose bonds the defect changes most, or one of several such, which is on or near a site of its own, 2.0 Å from the nearest part of the defect", "neighbours_in_r²SCAN": "2 Ga at 1.87 to 2.04 Å, 1 Zn at 1.96 Å and 1 Li at 1.97 Å", "Bader_charge_in_r²SCAN_e": -1.32, "against": "the line of O on the same kind of site in the perfect crystal", "shift_eV": {"r²SCAN": -0.36, "HSE06": -0.38, "PBEsol": -0.36}, "shift_from_the_mean_line_of_all_its_sites_eV": {"r²SCAN": -0.29, "HSE06": -0.31, "PBEsol": -0.27}, "agreement_between_methods": "The three methods agree on the sign. They span 0.02 eV, or 5% of their mean size.", "parts_in_r²SCAN_eV": {"initial_state": -0.46, "screening": 0.1}, "alignment_and_images_included_in_r²SCAN_eV": -0.01, "reference_sites_in_r²SCAN": [{"is_this_atom's": true, "share": 0.25, "neighbours": "2 Ga at 1.88 to 2.15 Å and 2 Zn at 1.97 to 1.98 Å", "Bader_charge_e": -1.3, "shift_from_the_mean_eV": 0.07}, {"share": 0.25, "neighbours": "2 Ga at 1.89 to 1.90 Å and 2 Zn at 1.99 to 2.34 Å", "Bader_charge_e": -1.3, "shift_from_the_mean_eV": 0.27}, {"share": 0.25, "neighbours": "1 Zn at 1.98 Å and 3 In at 2.15 to 2.17 Å", "Bader_charge_e": -1.28, "shift_from_the_mean_eV": -0.24}, {"share": 0.25, "neighbours": "1 Ga at 1.94 Å and 3 In at 2.21 to 2.23 Å", "Bader_charge_e": -1.3, "shift_from_the_mean_eV": -0.1}]}], "structure_in_r²SCAN": {"shape": "One Ga lies on a 5-fold site of Zn, with 5 O at 1.88 to 2.13 Å. One Li lies on a 5-fold site of Zn, with 5 O at 1.93 to 2.46 Å. Those two atoms are 3.22 Å apart.", "largest_force_eV_per_Å": 0.03, "triplet_above_the_closed_shell_at_this_structure_and_k_point_eV": 2.62, "nearest_and_most_shifted_atoms": {"columns": "atom, x, y and z (Å from the defect's middle), Bader charge (e), and initial-state shift (eV; Ga 2p, Li 1s, O 1s and Zn 2p) from its own site in the perfect crystal, or for one of the defect's own atoms from its reference", "rows": ["Ga1 0.831 0.480 -1.293 +1.94 +0.18", "Li2 -0.830 -0.480 1.293 +0.86 +0.41", "O3 2.469 -0.417 -1.105 -1.32 +0.28", "O4 0.874 2.349 -1.103 -1.32 +0.29", "O5 -0.795 -0.462 -1.170 -1.31 +0.14", "O6 -0.767 -0.441 3.225 -1.30 -0.52", "O7 0.812 0.471 -3.239 -1.30 +0.24", "O8 -0.877 -2.384 0.807 -1.32 -0.46", "O9 -2.506 0.429 0.805 -1.32 -0.45", "O10 0.921 0.532 0.836 -1.32 +0.05", "Ga11 -2.488 0.463 -1.231 +1.93 -0.04", "Ga12 -0.841 -2.389 -1.232 +1.93 -0.04", "Ga13 0.853 2.372 1.253 +1.91 +0.15", "Ga14 2.480 -0.446 1.255 +1.91 +0.16", "Zn15 0.801 -3.292 1.239 +1.32 -0.05", "Zn16 -2.451 2.341 1.235 +1.33 -0.05", "O17 2.424 3.307 0.842 -1.30 +0.18"]}, "references": {"Li_Zn(-1)": "One Li lies on a 5-fold site of Zn, with 5 O at 1.95 to 2.45 Å."}, "primitive_cell_Å": ["6.6346 0.0248 0.0275", "-1.6479 2.8543 0.0000", "1.6985 0.9806 8.6074"], "supercell_matrix": [[-2, -3, 1], [0, 3, -1], [-1, -3, -1]], "nearest_image_Å": 13.2}, "run_times": ["r²SCAN relaxation in VASP, with core levels and a triplet's single point, 2 runs (168 atoms): 1,771 to 2,084 s each on 16 vCPUs (AMD EPYC, Intel Xeon).", "r²SCAN relaxation of the perfect cell in VASP, with core levels (168 atoms): 1,183 s on 16 vCPUs (AMD EPYC).", "r²SCAN single point in VASP, and its Bader charges in critic2, 3 runs (168 atoms): 696 to 2,211 s each on 16 vCPUs (AMD EPYC).", "r²SCAN single points without a core hole and with each, in VASP, from a semilocal warm-up, 4 runs (168 atoms): 829 to 4,838 s each on 16 vCPUs (AMD EPYC, Intel Xeon).", "HSE06 single point without a core hole, in VASP, from a semilocal warm-up, 3 runs (168 atoms): 2,766 to 3,777 s each on 16 vCPUs (AMD EPYC).", "HSE06 single point with a core hole, in VASP, from a semilocal warm-up, 9 runs (168 atoms): 2,526 to 3,424 s each on 16 vCPUs (AMD EPYC, Intel Xeon).", "PBEsol single points without a core hole and with each, in VASP, from a semilocal warm-up, 4 runs (168 atoms): 487 to 3,202 s each on 16 vCPUs (AMD EPYC, Intel Xeon).", "PBEsol single point without a core hole, in VASP, from a semilocal warm-up (168 atoms): 293 s on 16 vCPUs (AMD EPYC)."]}